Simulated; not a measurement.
{"subject": "Diffusion of S in place of Ti, with one Ti vacancy, along the (101) twin boundary of TiSi2 (C54)", "series": ["Vacancies, alone or with a guest, diffusing along the (101) twin boundary of TiSi2 (C54), in which the moving element changes", "Diffusion of S in place of Ti, with one Ti vacancy, along grain boundaries of TiSi2 (C54), in which the boundary changes"], "method": "Plane-wave PAW r²SCAN, at a cutoff of 360 eV, with no spin–orbit coupling, zero-point energy, tunnelling or entropy. The periodic cell has 168 sites and one defect, 9.6 Å from its images. Its size is fixed, as are the atoms at its second boundary, 14.5 Å away. The perfect crystal's cell has 96 sites, and meshes that are about as dense. The perfect crystal's lowest form was also relaxed in r²SCAN in a cell of 384 sites. That changes its lowest energy by -0.18 eV in r²SCAN, and the segregation energies count from there. PBEsol and RPBE take r²SCAN's change. The perfect crystal's barriers are still the smaller cell's. A learned potential proposed the defect's forms and the hops between them, some of several atoms at once, within about 4.5 Å of the boundary. An optimiser of ours then relaxed on r²SCAN's forces the forms that might be lowest, and the forms and saddles of the lowest routes, aiming at 0.03 eV/Å, on 6 k-points and with a Gaussian smearing of 0.25 eV. Those runs had no spin. It passed by those of the host's hops that the potential, corrected by the case's DFT results, put about 0.3 eV or more under their route's top. For some lesser hop it found only a path that stays under the route's top, and no saddle. Hops in which atoms pass from site to site in a ring round the cell, or that take an antisite about half its width from the rest of the defect, were left out. Each relaxed hop was traced from end to end, in steps that move no atom by more than about 1 Å, so a short one may have no points but its ends and its top. No frequencies were calculated. Each energy is a single point on 24 k-points, with a search for lower electronic states, extrapolated from a smearing of 0.15 eV. There the program solves a few k-points and interpolates to the rest, and the search's trials take a coarser mesh. The other methods are such single points on r²SCAN's deciding structures, on 24 k-points, scaled to their own volume of TiSi2: PBEsol (330 eV, lengths × 0.996) and RPBE (330 eV, lengths × 1.0114). Lengths, charges and moments are r²SCAN's. A route is a chain of hops that carries S on without end, at least partly along the named direction, and its migration barrier is its highest point over that defect's lowest form. A guest and its vacancy or extra atom travel together, within about half the cell's width, so routes on which they part are left out. Of the host's atoms only Ti was sent from site to site, so forms and routes with antisites weren't sought, though any that turned up count. They could raise or lower the barrier. Each migration barrier counts from the lowest state in its own cell, so where the boundary binds the mover it can have a higher one than the crystal and still carry more.", "known_errors": "In random cases without a gap, a second search, twice as hard and on another potential, changed the easiest direction's value by 0.03 eV on average (2% of the mean value), and by over 0.1 eV in 4 of 32, and the other direction's by 0.02 eV on average (1% of the mean value), and by over 0.1 eV in 3 of 32. In tests, mostly of metals' grain boundaries, a new search in a cell of about twice the area changed the easiest direction's value by 0.15 eV on average (8% of the mean value), and by over 0.1 eV in 7 of 12, and the other direction's by 0.13 eV on average (6% of the mean value), and by over 0.1 eV in 3 of 11. One ordered boundary or interface at 0 K isn't a real one, which is more disordered and has many routes. ", "lab_check": "Too few measurements could be compared to pass or fail our migration barriers in conducting compounds. The mean error of r²SCAN was 1.56 eV for 3 loosely measured activation energies of guests in films of TiN (205% of their size, with all of ours too high). Such measurements disagree widely, and a film may have open gaps between its grains.", "clean_boundary": {"method": "r²SCAN", "crystal": "C54", "disorientation_deg": 58.59, "energy_J_m2": 0.306, "excess_volume_A": -0.12, "work_of_separation_J_m2": 3.55, "roomiest_hole_radius_A": 1.76, "roomiest_hole_radius_in_the_bulk_A": 1.74, "repeat_in_coincidence_cells": 1, "found_by": "A search of 928 trials on interatomic potentials, ranked by the learned PET-MAD, varied the grains' slide, the boundary's number of atoms and its repeat, at the crystal's composition. r²SCAN relaxed the lowest candidates, and this is the lowest of those that ended soundly, or the simplest that ties with it."}, "doubts": ["At the boundary a lone Ti vacancy's lowest route passes through antisites in r²SCAN. Those weren't sought systematically beside the guest, so the guest's barrier may be too high, and its values don't compare with that vacancy's.", "Some of these results are doubtful; see the notes after them."], "in_the_perfect_crystal": [{"defect": "S in place of Ti, with one Ti vacancy", "searched": {"PET-MAD": {"starts": 32, "forms": 52, "paths": 228}, "r²SCAN": {"forms": 8, "paths": 4, "further_tops_looked_at": 2}}, "forms": [{"form": "A", "S": {"neighbours_A": {"Ti": [2.36, 2.59, 2.72], "Si": [2.45, 2.71, 2.84, 2.88, 3.0]}, "next_atom_beyond_those_A": 3.09, "Voronoi_volume_A3": 16.1, "from_the_nearest_Ti_site_A": 2.38, "Bader_charge_e": -1.1}, "antisites": ["S on Si, 2.7 Å from the empty site", "Si on Ti, 3.2 Å from the empty site"], "element_of_the_empty_site": "Ti", "emptiest_Ti_site_before_it_was_emptied": {"neighbours_A": {"Si": [2.55, 2.55, 2.55, 2.55, 2.74, 2.74, 2.74, 2.74, 2.78, 2.78], "Ti": [3.19, 3.19, 3.19, 3.19]}, "next_atom_beyond_those_A": 4.18, "Voronoi_volume_A3": 14.0}, "nearest_atom_to_that_site_now_A": 2.39, "S_to_that_A": 2.79, "host_atoms_well_off_their_sites": 1, "over_the_lowest_form_eV": {"r²SCAN": 0.0}}, {"form": "B", "S": {"neighbours_A": {"Ti": [2.45, 2.67, 2.7], "Si": [2.57, 2.58, 2.73, 2.9, 2.9, 3.01]}, "next_atom_beyond_those_A": 3.16, "Voronoi_volume_A3": 15.8, "from_the_nearest_Ti_site_A": 2.51, "Bader_charge_e": -1.06}, "antisites": ["S on Si, 2.7 Å from the empty site", "Si on Ti, 4.6 Å from the empty site"], "element_of_the_empty_site": "Ti", "emptiest_Ti_site_before_it_was_emptied": {"neighbours_A": {"Si": [2.55, 2.55, 2.55, 2.55, 2.74, 2.74, 2.74, 2.74, 2.78, 2.78], "Ti": [3.19, 3.19, 3.19, 3.19]}, "next_atom_beyond_those_A": 4.18, "Voronoi_volume_A3": 14.0}, "nearest_atom_to_that_site_now_A": 2.27, "S_to_that_A": 2.7, "host_atoms_well_off_their_sites": 1, "over_the_lowest_form_eV": {"r²SCAN": 0.2}}, {"form": "C", "S": {"neighbours_A": {"Si": [2.35, 2.74, 2.76, 2.95, 2.99, 3.07, 3.11], "Ti": [2.62, 2.71, 2.75]}, "next_atom_beyond_those_A": 3.18, "Voronoi_volume_A3": 17.1, "from_the_nearest_Ti_site_A": 2.27, "Bader_charge_e": -1.09}, "antisites": ["S on Si, 2.5 Å from the empty site", "Si on Ti, 4.9 Å from the empty site"], "element_of_the_empty_site": "Ti", "emptiest_Ti_site_before_it_was_emptied": {"neighbours_A": {"Si": [2.55, 2.55, 2.55, 2.55, 2.74, 2.74, 2.74, 2.74, 2.78, 2.78], "Ti": [3.19, 3.19, 3.19, 3.19]}, "next_atom_beyond_those_A": 4.18, "Voronoi_volume_A3": 14.0}, "nearest_atom_to_that_site_now_A": 0.56, "S_to_that_A": 2.83, "host_atoms_well_off_their_sites": 1, "over_the_lowest_form_eV": {"r²SCAN": 0.56}}, {"form": "D", "S": {"neighbours_A": {"Si": [2.39, 2.73, 2.82, 2.95], "Ti": [2.41, 2.62, 2.63]}, "next_atom_beyond_those_A": 3.05, "Voronoi_volume_A3": 17.0, "from_the_nearest_Ti_site_A": 2.42, "Bader_charge_e": -1.12}, "antisites": ["S on Si, 2.5 Å from the empty site", "Si on Ti, 2.5 Å from the empty site", "Si on Ti, 2.7 Å from the empty site"], "element_of_the_empty_site": "Si", "emptiest_Ti_site_before_it_was_emptied": {"neighbours_A": {"Si": [2.55, 2.55, 2.55, 2.55, 2.74, 2.74, 2.74, 2.74, 2.78, 2.78], "Ti": [3.19, 3.19, 3.19, 3.19]}, "next_atom_beyond_those_A": 4.18, "Voronoi_volume_A3": 14.0}, "nearest_atom_to_that_site_now_A": 0.62, "S_to_that_A": 2.87, "host_atoms_well_off_their_sites": 2, "over_the_lowest_form_eV": {"r²SCAN": 1.47}}], "main_hops": [{"hop": 1, "between_forms": ["D", "B"], "atoms_that_move_A": [["S", 2.78], ["Si", 2.66]], "S_at_the_top": {"neighbours_A": {"Si": [2.25, 2.41, 2.6, 2.81], "Ti": [2.35]}, "next_atom_beyond_those_A": 2.93, "Voronoi_volume_A3": 16.0, "Bader_charge_e": -1.22}, "top_over_its_two_ends_eV": {"r²SCAN": [0.69, 1.96]}, "top_over_the_lowest_form_eV": {"r²SCAN": 2.16}}, {"hop": 2, "between_forms": ["C", "B"], "atoms_that_move_A": [["Ti", 3.15]], "Ti_at_the_top": {"neighbours_A": {"S": [2.4], "Si": [2.49, 2.58, 2.58, 2.63, 2.82, 2.99]}, "next_atom_beyond_those_A": 3.58, "Voronoi_volume_A3": 17.9, "Bader_charge_e": 1.3}, "top_over_its_two_ends_eV": {"r²SCAN": [2.18, 2.54]}, "top_over_the_lowest_form_eV": {"r²SCAN": 2.73}}], "lowest_route_in_any_direction": {"hops_in_a_repeat": 12, "repeat_A": 4.88, "highest_hop": 2, "migration_barrier_eV": {"r²SCAN": 2.73, "PBEsol": 2.91, "RPBE": 2.61}}}], "at_the_boundary": [{"defect": "S in place of Ti, with one Ti vacancy", "searched": {"PET-MAD": {"starts": 67, "forms": 157, "paths": 1083}, "r²SCAN": {"forms": 66, "paths": 26, "further_tops_looked_at": 28}}, "forms": [{"form": "A", "S": {"height_A": 2.33, "neighbours_A": {"Si": [2.2, 2.21]}, "next_atom_beyond_those_A": 2.59, "Voronoi_volume_A3": 15.6, "from_the_nearest_Ti_site_A": 1.14, "Bader_charge_e": -1.41}, "emptiest_Ti_site_before_it_was_emptied": {"height_A": 1.98, "neighbours_A": {"Si": [2.55, 2.55, 2.56, 2.57, 2.62, 2.72, 2.76, 2.79, 2.79, 2.8], "Ti": [3.14, 3.18, 3.18, 3.25]}, "next_atom_beyond_those_A": 3.96, "Voronoi_volume_A3": 14.1}, "nearest_atom_to_that_site_now_A": 1.79, "S_to_that_A": 3.83, "over_the_lowest_form_eV": {"r²SCAN": 0.0}}, {"form": "B", "S": {"height_A": 2.61, "neighbours_A": {"Si": [2.14, 2.15]}, "next_atom_beyond_those_A": 2.52, "Voronoi_volume_A3": 16.0, "from_the_nearest_Ti_site_A": 1.0, "Bader_charge_e": -1.45}, "emptiest_Ti_site_before_it_was_emptied": {"height_A": 1.98, "neighbours_A": {"Si": [2.55, 2.55, 2.56, 2.57, 2.62, 2.72, 2.76, 2.79, 2.79, 2.8], "Ti": [3.14, 3.18, 3.18, 3.25]}, "next_atom_beyond_those_A": 3.96, "Voronoi_volume_A3": 14.1}, "nearest_atom_to_that_site_now_A": 2.38, "S_to_that_A": 2.88, "over_the_lowest_form_eV": {"r²SCAN": 0.01}}, {"form": "C", "S": {"height_A": 1.9, "neighbours_A": {"Si": [2.19, 2.26]}, "next_atom_beyond_those_A": 2.57, "Voronoi_volume_A3": 15.2, "from_the_nearest_Ti_site_A": 1.2, "Bader_charge_e": -1.38}, "emptiest_Ti_site_before_it_was_emptied": {"height_A": 1.98, "neighbours_A": {"Si": [2.55, 2.55, 2.56, 2.57, 2.62, 2.72, 2.76, 2.79, 2.79, 2.8], "Ti": [3.14, 3.18, 3.18, 3.25]}, "next_atom_beyond_those_A": 3.96, "Voronoi_volume_A3": 14.1}, "nearest_atom_to_that_site_now_A": 1.68, "S_to_that_A": 3.72, "over_the_lowest_form_eV": {"r²SCAN": 0.06}}, {"form": "D", "S": {"height_A": 2.08, "neighbours_A": {"Ti": [2.48, 2.63, 2.65, 2.75], "Si": [2.5, 2.6, 2.62, 2.82, 2.83]}, "next_atom_beyond_those_A": 3.2, "Voronoi_volume_A3": 15.5, "from_the_nearest_Ti_site_A": 2.53, "Bader_charge_e": -1.08}, "antisites": ["S on Si, 2.6 Å from the empty site", "Si on Ti, 3.2 Å from the empty site"], "element_of_the_empty_site": "Ti", "emptiest_Ti_site_before_it_was_emptied": {"height_A": 1.98, "neighbours_A": {"Si": [2.55, 2.55, 2.56, 2.57, 2.62, 2.72, 2.76, 2.79, 2.79, 2.8], "Ti": [3.14, 3.18, 3.18, 3.25]}, "next_atom_beyond_those_A": 3.96, "Voronoi_volume_A3": 14.1}, "nearest_atom_to_that_site_now_A": 0.54, "S_to_that_A": 5.39, "host_atoms_well_off_their_sites": 1, "over_the_lowest_form_eV": {"r²SCAN": 0.63}}, {"form": "E", "S": {"height_A": 2.11, "neighbours_A": {"Si": [2.32, 2.46, 2.71, 2.83], "Ti": [2.38, 2.51, 2.62]}, "next_atom_beyond_those_A": 2.95, "Voronoi_volume_A3": 14.5, "from_the_nearest_Ti_site_A": 1.03, "Bader_charge_e": -1.25}, "emptiest_Ti_site_before_it_was_emptied": {"height_A": 1.98, "neighbours_A": {"Si": [2.55, 2.55, 2.56, 2.57, 2.62, 2.72, 2.76, 2.79, 2.79, 2.8], "Ti": [3.14, 3.18, 3.18, 3.25]}, "next_atom_beyond_those_A": 3.96, "Voronoi_volume_A3": 14.1}, "nearest_atom_to_that_site_now_A": 0.92, "S_to_that_A": 4.82, "host_atoms_well_off_their_sites": 2, "over_the_lowest_form_eV": {"r²SCAN": 0.79}}, {"form": "F", "S": {"height_A": 2.1, "neighbours_A": {"Si": [2.29, 2.37, 2.49, 2.63, 2.73], "Ti": [2.56, 2.57]}, "next_atom_beyond_those_A": 2.94, "Voronoi_volume_A3": 14.4, "from_the_nearest_Ti_site_A": 1.01, "Bader_charge_e": -1.25}, "emptiest_Ti_site_before_it_was_emptied": {"height_A": 4.13, "neighbours_A": {"Si": [2.53, 2.54, 2.55, 2.55, 2.72, 2.73, 2.73, 2.73, 2.78, 2.79], "Ti": [3.16, 3.19, 3.19, 3.25]}, "next_atom_beyond_those_A": 4.16, "Voronoi_volume_A3": 14.0}, "nearest_atom_to_that_site_now_A": 2.38, "S_to_that_A": 3.88, "over_the_lowest_form_eV": {"r²SCAN": 1.04}}, {"form": "G", "S": {"height_A": 2.11, "neighbours_A": {"Si": [2.3, 2.49, 2.66, 2.91, 2.95], "Ti": [2.46, 2.54, 2.56, 2.94]}, "next_atom_beyond_those_A": 3.14, "Voronoi_volume_A3": 14.5, "from_the_nearest_Ti_site_A": 2.58, "Bader_charge_e": -1.27}, "antisites": ["S on Si, 2.7 Å from the empty site", "Si on Ti, 4.8 Å from the empty site"], "element_of_the_empty_site": "Ti", "emptiest_Ti_site_before_it_was_emptied": {"height_A": 1.98, "neighbours_A": {"Si": [2.55, 2.55, 2.56, 2.57, 2.62, 2.72, 2.76, 2.79, 2.79, 2.8], "Ti": [3.14, 3.18, 3.18, 3.25]}, "next_atom_beyond_those_A": 3.96, "Voronoi_volume_A3": 14.1}, "nearest_atom_to_that_site_now_A": 0.55, "S_to_that_A": 5.25, "host_atoms_well_off_their_sites": 1, "over_the_lowest_form_eV": {"r²SCAN": 1.08}}, {"form": "H", "S": {"height_A": 4.08, "neighbours_A": {"Si": [2.3, 2.37, 2.54, 2.58, 2.69, 2.98, 3.0], "Ti": [2.54, 2.64]}, "next_atom_beyond_those_A": 3.35, "Voronoi_volume_A3": 14.7, "from_the_nearest_Ti_site_A": 1.0, "Bader_charge_e": -1.22}, "emptiest_Ti_site_before_it_was_emptied": {"height_A": 1.98, "neighbours_A": {"Si": [2.55, 2.55, 2.56, 2.57, 2.62, 2.72, 2.76, 2.79, 2.79, 2.8], "Ti": [3.14, 3.18, 3.18, 3.25]}, "next_atom_beyond_those_A": 3.96, "Voronoi_volume_A3": 14.1}, "nearest_atom_to_that_site_now_A": 2.35, "S_to_that_A": 3.96, "over_the_lowest_form_eV": {"r²SCAN": 1.09}}, {"form": "I", "S": {"height_A": 2.12, "neighbours_A": {"Si": [2.26, 2.32, 2.32, 2.37, 2.63]}, "next_atom_beyond_those_A": 2.95, "Voronoi_volume_A3": 15.4, "from_the_nearest_Ti_site_A": 1.31, "Bader_charge_e": -1.46}, "emptiest_Ti_site_before_it_was_emptied": {"height_A": 1.98, "neighbours_A": {"Si": [2.55, 2.55, 2.56, 2.57, 2.62, 2.72, 2.76, 2.79, 2.79, 2.8], "Ti": [3.14, 3.18, 3.18, 3.25]}, "next_atom_beyond_those_A": 3.96, "Voronoi_volume_A3": 14.1}, "nearest_atom_to_that_site_now_A": 1.91, "S_to_that_A": 1.91, "host_atoms_well_off_their_sites": 2, "over_the_lowest_form_eV": {"r²SCAN": 1.26}}, {"form": "J", "S": {"height_A": 2.08, "neighbours_A": {"Si": [2.23, 2.26, 2.31, 2.32]}, "next_atom_beyond_those_A": 3.07, "Voronoi_volume_A3": 16.7, "from_the_nearest_Ti_site_A": 1.47, "Bader_charge_e": -1.53}, "antisites": ["Si on Ti, 2.6 Å from the empty site"], "atoms_between_sites": ["S", "Si", "Si", "Ti"], "element_of_the_empty_site": "Si", "emptiest_Ti_site_before_it_was_emptied": {"height_A": 1.98, "neighbours_A": {"Si": [2.55, 2.55, 2.56, 2.57, 2.62, 2.72, 2.76, 2.79, 2.79, 2.8], "Ti": [3.14, 3.18, 3.18, 3.25]}, "next_atom_beyond_those_A": 3.96, "Voronoi_volume_A3": 14.1}, "nearest_atom_to_that_site_now_A": 0.56, "S_to_that_A": 3.9, "host_atoms_well_off_their_sites": 3, "over_the_lowest_form_eV": {"r²SCAN": 1.95}}], "main_hops": [{"hop": 1, "between_forms": ["E", "J"], "atoms_that_move_A": [["Ti", 3.14], ["Si", 2.25], ["Si", 2.22], ["S", 2.18]], "S_at_the_top": {"height_A": 2.03, "neighbours_A": {"Si": [2.27, 2.35, 2.37, 2.41], "Ti": [2.59]}, "next_atom_beyond_those_A": 3.06, "Voronoi_volume_A3": 15.8, "Bader_charge_e": -1.44}, "top_over_its_two_ends_eV": {"r²SCAN": [1.82, 0.66]}, "top_over_the_lowest_form_eV": {"r²SCAN": 2.61}}, {"hop": 2, "between_forms": ["J", "I"], "atoms_that_move_A": [["Si", 2.25], ["Ti", 2.13]], "Si_at_the_top": {"height_A": 1.98, "neighbours_A": {"Si": [2.45, 2.61, 2.71, 2.75, 2.86, 2.9, 2.91, 3.21], "S": [2.61], "Ti": [2.65, 2.74, 2.94]}, "next_atom_beyond_those_A": 3.63, "Voronoi_volume_A3": 15.2, "Bader_charge_e": -0.2}, "top_over_its_two_ends_eV": {"r²SCAN": [1.08, 1.77]}, "top_over_the_lowest_form_eV": {"r²SCAN": 3.03}}, {"hop": 3, "between_forms": ["F", "H"], "atoms_that_move_A": [["S", 3.12], ["Si", 1.01], ["Si", 0.94]], "S_at_the_top": {"height_A": 2.49, "neighbours_A": {"Si": [2.15, 2.21, 2.29]}, "next_atom_beyond_those_A": 2.55, "Voronoi_volume_A3": 15.5, "Bader_charge_e": -1.59}, "top": "A saddle that converged only to 0.25 eV/Å.", "top_over_its_two_ends_eV": {"r²SCAN": [2.36, 2.3]}, "top_over_the_lowest_form_eV": {"r²SCAN": 3.39}}, {"hop": 4, "between_forms": ["one that isn't listed", "one that isn't listed"], "atoms_that_move_A": [["Ti", 3.27]], "Ti_at_the_top": {"height_A": 0.24, "neighbours_A": {"Si": [2.4, 2.42, 2.6, 2.6, 2.65, 2.67, 2.83, 2.85], "Ti": [3.02]}, "next_atom_beyond_those_A": 3.41, "Voronoi_volume_A3": 16.2, "Bader_charge_e": 1.25}, "top_over_the_lowest_form_eV": {"r²SCAN": 3.99}}, {"hop": 5, "between_forms": ["D", "G"], "atoms_that_move_A": [["Ti", 3.16]], "Ti_at_the_top": {"height_A": 3.13, "neighbours_A": {"S": [2.32], "Si": [2.41, 2.42, 2.51]}, "next_atom_beyond_those_A": 2.86, "Voronoi_volume_A3": 17.7, "Bader_charge_e": 1.28, "moment_muB": 0.37}, "top_over_its_two_ends_eV": {"r²SCAN": [3.42, 2.96]}, "top_over_the_lowest_form_eV": {"r²SCAN": 4.04}}], "lowest_route_along_[010]": {"hops_in_a_repeat": 27, "repeat_A": {"[010]": 8.23, "[-101]": 0.0}, "highest_hop": 5, "migration_barrier_eV": {"r²SCAN": 4.04, "PBEsol": 4.06, "RPBE": 3.82}}, "lowest_route_along_[-101]": {"highest_hop": 2}}], "result": {"in the perfect crystal": {"migration_barrier_eV": {"r²SCAN": 2.73, "PBEsol": 2.91, "RPBE": 2.61}}, "along [010]": {"migration_barrier_eV": {"r²SCAN": 4.04, "PBEsol": 4.06, "RPBE": 3.82}}, "segregation_energy_eV_negative_if_bound": {"r²SCAN": -0.56, "PBEsol": -0.41, "RPBE": -0.55}, "with_the_segregation_energy_counted": {"about": "That difference plus the segregation energy is the change in the activation energy of the flux that this defect carries, while it's dilute and in equilibrium with the perfect crystal. A strongly bound one soon fills its sites, and then gains less. Another defect may carry more."}, "log10_rates": {"about": "The common logarithm of (kT/h) exp(−E/kT), per second, with that migration barrier as E. The prefactor is assumed, and entropies and correlation are left out, so it may be off by a few powers of ten. It's for a defect that is already there.", "at_100_C": {"perfect crystal": {"r²SCAN": -24.0, "PBEsol": -26.4, "RPBE": -22.4, "spread": 4.0}}, "at_400_C": {"perfect crystal": {"r²SCAN": -7.3, "PBEsol": -8.6, "RPBE": -6.4, "spread": 2.2}}}}, "structures": {"of": "S in place of Ti, with one Ti vacancy, at the boundary, relaxed in r²SCAN", "cell_A": [[8.228, 4.885, 0.0], [-8.228, 4.885, 0.0], [0.0, 0.0, 28.9399]], "boundary_at_z_A": 14.47, "symbols": "Si Si Si Si Si Si Si Si Ti Ti Ti Ti Ti Ti Ti Ti Ti Ti Ti Ti Si Si Si Si Si Si Si Si Si Si Si Si Si Si Si Si Si Si Si Si Si Si Si Si Si Si Si Si Si Si Si Si Si Si Si Si Si Si Si Si Si Si Si Si Si Si Si Si Si Si Si Si Si Si Si Si Si Si Si Si Si Si Si Si Si Si Si Si Si Si Si Si Si Si Si Si Si Si Si Si Si Si Si Si Si Si Si Si Si Si Si Si Si Si Si Si Si Si Si Si Si Si Si Si Ti Ti Ti Ti Ti Ti Ti Ti Ti Ti Ti Ti Ti Ti Ti Ti Ti Ti Ti Ti Ti Ti Ti Ti Ti Ti Ti Ti Ti Ti Ti Ti Ti Ti Ti Ti Ti Ti Ti Ti Ti Ti S", "lowest_form_A": [[2.46, 2.66, 0.0], [7.82, 2.87, 0.0], [4.52, 0.43, 0.0], [1.66, 0.22, 0.0], [2.46, 7.55, 0.0], [7.82, 7.75, 0.0], [4.52, 5.31, 0.0], [1.66, 5.1, 0.0], [5.16, 2.87, 0.0], [7.18, 0.42, 0.0], [1.04, 1.7, 1.98], [3.08, 4.14, 1.98], [1.04, 1.7, 26.96], [3.08, 4.14, 26.96], [5.16, 7.75, 0.0], [7.18, 5.31, 0.0], [1.04, 6.58, 1.98], [3.08, 9.02, 1.98], [1.04, 6.58, 26.96], [3.08, 9.02, 26.96], [0.29, 4.13, 2.04], [3.82, 1.69, 2.04], [5.87, 4.15, 2.07], [6.47, 1.7, 2.07], [1.76, 2.95, 4.09], [2.35, 0.51, 4.09], [4.42, 2.98, 4.12], [7.92, 0.54, 4.12], [0.3, 1.81, 6.19], [3.8, 4.24, 6.19], [6.46, 4.26, 6.2], [5.87, 1.82, 6.19], [2.34, 3.08, 8.25], [1.74, 0.64, 8.25], [7.9, 3.08, 8.27], [4.43, 0.61, 8.24], [0.26, 4.36, 10.36], [3.73, 1.86, 10.22], [6.46, 1.9, 10.39], [6.03, 4.36, 10.2], [2.36, 0.72, 12.42], [1.78, 3.17, 12.41], [7.94, 0.77, 12.47], [4.53, 2.42, 12.4], [5.81, 2.18, 14.44], [0.44, 2.03, 14.5], [3.69, 4.48, 14.61], [6.65, 4.64, 14.54], [7.94, 0.74, 16.5], [4.46, 3.19, 16.56], [2.38, 0.75, 16.55], [1.78, 3.21, 16.56], [6.49, 1.93, 18.6], [5.89, 4.38, 18.58], [3.82, 1.92, 18.61], [0.31, 4.35, 18.6], [7.93, 3.09, 20.68], [4.44, 0.65, 20.68], [1.76, 0.63, 20.68], [2.37, 3.08, 20.69], [5.87, 1.82, 22.74], [6.48, 4.26, 22.74], [3.81, 4.25, 22.74], [0.32, 1.81, 22.75], [7.93, 0.54, 24.81], [4.42, 2.98, 24.81], [1.76, 2.96, 24.85], [2.36, 0.51, 24.85], [5.87, 4.15, 26.87], [6.47, 1.7, 26.87], [0.29, 4.14, 26.9], [3.82, 1.69, 26.9], [0.29, 9.02, 2.04], [3.82, 6.58, 2.04], [5.87, 9.03, 2.06], [6.47, 6.59, 2.07], [1.75, 7.84, 4.09], [2.35, 5.4, 4.09], [4.42, 7.86, 4.12], [7.92, 5.42, 4.12], [0.3, 6.69, 6.19], [3.79, 9.12, 6.18], [6.47, 9.15, 6.2], [5.86, 6.71, 6.2], [2.35, 7.95, 8.24], [1.74, 5.52, 8.27], [7.91, 7.99, 8.28], [4.42, 5.52, 8.26], [0.31, 9.25, 10.36], [3.76, 6.81, 10.28], [6.5, 6.91, 10.33], [5.74, 9.28, 10.47], [2.24, 5.67, 12.4], [1.8, 8.08, 12.4], [8.04, 5.66, 12.48], [4.55, 8.08, 12.46], [5.77, 6.94, 14.31], [0.4, 6.92, 14.5], [3.75, 9.38, 14.49], [6.46, 9.56, 14.41], [7.96, 5.64, 16.53], [4.44, 8.09, 16.5], [2.37, 5.65, 16.56], [1.79, 8.09, 16.56], [6.5, 6.83, 18.56], [5.89, 9.26, 18.56], [3.83, 6.8, 18.6], [0.32, 9.24, 18.62], [7.93, 7.98, 20.67], [4.43, 5.54, 20.68], [1.76, 5.52, 20.68], [2.38, 7.96, 20.68], [5.87, 6.71, 22.74], [6.48, 9.15, 22.74], [3.81, 9.13, 22.74], [0.32, 6.69, 22.75], [7.93, 5.43, 24.81], [4.42, 7.87, 24.81], [1.76, 7.84, 24.85], [2.36, 5.4, 24.85], [5.87, 9.03, 26.87], [6.47, 6.59, 26.87], [0.29, 9.02, 26.9], [3.83, 6.58, 26.9], [5.14, 0.53, 4.12], [7.19, 2.98, 4.13], [3.08, 1.8, 6.17], [1.02, 4.25, 6.17], [5.12, 3.06, 8.27], [7.18, 0.65, 8.3], [3.08, 4.34, 10.35], [1.04, 1.93, 10.34], [7.16, 3.22, 12.46], [3.09, 2.04, 14.49], [1.08, 4.47, 14.46], [7.24, 3.18, 16.53], [5.19, 0.77, 16.44], [3.09, 4.36, 18.62], [1.05, 1.92, 18.61], [5.15, 3.09, 20.66], [7.21, 0.64, 20.66], [1.03, 4.25, 22.77], [3.09, 1.8, 22.77], [5.15, 0.54, 24.81], [7.2, 2.98, 24.81], [5.14, 5.42, 4.13], [7.19, 7.86, 4.13], [3.07, 6.68, 6.17], [1.01, 9.13, 6.17], [5.14, 7.97, 8.28], [7.2, 5.55, 8.29], [3.06, 9.2, 10.32], [1.01, 6.8, 10.34], [7.24, 8.07, 12.52], [3.07, 6.95, 14.49], [1.09, 9.35, 14.48], [7.2, 8.08, 16.42], [5.18, 5.65, 16.43], [3.1, 9.24, 18.61], [1.03, 6.8, 18.6], [5.16, 7.98, 20.65], [7.21, 5.54, 20.65], [1.04, 9.13, 22.77], [3.09, 6.69, 22.77], [5.15, 5.42, 24.81], [7.2, 7.87, 24.81], [4.97, 4.56, 12.14]], "top_of_the_easiest_route_A": [[2.46, 2.66, 0.0], [7.82, 2.87, 0.0], [4.52, 0.43, 0.0], [1.66, 0.22, 0.0], [2.46, 7.55, 0.0], [7.82, 7.75, 0.0], [4.52, 5.31, 0.0], [1.66, 5.1, 0.0], [5.16, 2.87, 0.0], [7.18, 0.42, 0.0], [1.04, 1.7, 1.98], [3.08, 4.14, 1.98], [1.04, 1.7, 26.96], [3.08, 4.14, 26.96], [5.16, 7.75, 0.0], [7.18, 5.31, 0.0], [1.04, 6.58, 1.98], [3.08, 9.02, 1.98], [1.04, 6.58, 26.96], [3.08, 9.02, 26.96], [0.29, 4.14, 2.03], [3.82, 1.69, 2.03], [5.88, 4.15, 2.06], [6.47, 1.71, 2.06], [1.77, 2.96, 4.08], [2.36, 0.52, 4.08], [4.43, 2.99, 4.11], [7.92, 0.55, 4.1], [0.32, 1.82, 6.16], [3.81, 4.26, 6.16], [6.48, 4.28, 6.16], [5.89, 1.84, 6.17], [2.32, 3.12, 8.2], [1.77, 0.66, 8.23], [8.01, 3.12, 8.16], [4.46, 0.64, 8.24], [0.24, 4.43, 10.3], [3.62, 1.94, 10.14], [6.81, 2.24, 10.21], [5.83, 4.49, 10.22], [4.0, 0.81, 12.4], [1.7, 3.21, 12.36], [8.28, 0.82, 12.39], [4.29, 3.5, 12.49], [5.65, 2.17, 14.63], [0.24, 1.99, 14.41], [3.65, 4.48, 14.64], [6.57, 4.45, 14.55], [7.89, 0.71, 16.58], [4.38, 3.16, 16.63], [2.33, 0.76, 16.57], [1.69, 3.18, 16.54], [6.44, 1.9, 18.64], [5.85, 4.35, 18.62], [3.77, 1.89, 18.66], [0.28, 4.33, 18.65], [7.9, 3.07, 20.71], [4.41, 0.62, 20.72], [1.73, 0.62, 20.7], [2.34, 3.07, 20.71], [5.86, 1.81, 22.77], [6.46, 4.25, 22.77], [3.78, 4.24, 22.77], [0.3, 1.79, 22.77], [7.91, 0.54, 24.83], [4.42, 2.98, 24.83], [1.76, 2.95, 24.86], [2.34, 0.51, 24.86], [5.87, 4.14, 26.88], [6.46, 1.7, 26.88], [0.29, 4.13, 26.91], [3.82, 1.69, 26.91], [0.29, 9.02, 2.03], [3.82, 6.58, 2.03], [5.88, 9.04, 2.06], [6.47, 6.59, 2.06], [1.77, 7.85, 4.08], [2.36, 5.41, 4.08], [4.43, 7.87, 4.11], [7.93, 5.43, 4.1], [0.33, 6.7, 6.15], [3.82, 9.15, 6.17], [6.48, 9.16, 6.18], [5.89, 6.72, 6.16], [2.4, 8.0, 8.26], [1.78, 5.55, 8.21], [7.91, 8.01, 8.21], [4.44, 5.54, 8.21], [0.23, 9.24, 10.34], [3.86, 6.84, 10.3], [6.54, 6.98, 10.23], [5.89, 9.3, 10.3], [2.55, 5.62, 12.45], [1.78, 8.02, 12.47], [9.65, 5.6, 12.38], [4.55, 8.09, 12.49], [5.85, 7.05, 14.49], [0.44, 6.91, 14.58], [3.73, 9.38, 14.6], [6.51, 9.45, 14.59], [7.9, 5.61, 16.53], [4.41, 8.05, 16.61], [2.3, 5.64, 16.58], [1.76, 8.07, 16.61], [6.44, 6.78, 18.64], [5.86, 9.23, 18.65], [3.77, 6.77, 18.66], [0.28, 9.22, 18.64], [7.89, 7.95, 20.71], [4.41, 5.51, 20.71], [1.74, 5.51, 20.72], [2.34, 7.95, 20.71], [5.86, 6.69, 22.77], [6.46, 9.13, 22.77], [3.78, 9.12, 22.77], [0.3, 6.68, 22.77], [7.91, 5.42, 24.83], [4.42, 7.86, 24.83], [1.76, 7.84, 24.86], [2.34, 5.39, 24.86], [5.87, 9.03, 26.88], [6.46, 6.59, 26.88], [0.29, 9.02, 26.91], [3.82, 6.58, 26.91], [5.15, 0.55, 4.12], [7.2, 2.99, 4.11], [3.09, 1.81, 6.16], [1.04, 4.26, 6.15], [5.17, 3.09, 8.29], [7.2, 0.69, 8.25], [3.08, 4.37, 10.3], [0.95, 1.96, 10.27], [6.35, 5.6, 12.39], [3.0, 2.04, 14.42], [0.97, 4.47, 14.47], [7.18, 3.14, 16.55], [5.12, 0.72, 16.56], [3.06, 4.33, 18.63], [1.0, 1.9, 18.63], [5.12, 3.07, 20.7], [7.19, 0.63, 20.7], [1.01, 4.24, 22.79], [3.08, 1.79, 22.79], [5.13, 0.53, 24.83], [7.2, 2.97, 24.83], [5.14, 5.43, 4.11], [7.21, 7.88, 4.11], [3.1, 6.7, 6.16], [1.05, 9.15, 6.15], [5.16, 7.97, 8.25], [7.23, 5.55, 8.22], [3.07, 9.28, 10.4], [1.15, 6.82, 10.3], [7.22, 8.21, 12.43], [3.11, 6.94, 14.52], [1.03, 9.32, 14.55], [7.16, 8.04, 16.58], [5.12, 5.62, 16.51], [3.07, 9.22, 18.64], [1.0, 6.78, 18.65], [5.11, 7.95, 20.7], [7.19, 5.51, 20.7], [1.01, 9.12, 22.79], [3.08, 6.68, 22.79], [5.13, 5.42, 24.83], [7.2, 7.86, 24.83], [6.13, 1.66, 12.36]]}, "notes_on_the_results": {"doubts": ["For S in place of Ti, with one Ti vacancy, at the boundary: its route along [010] passes a form with an atom on another element's site, and such routes weren't sought systematically.", "For S in place of Ti, with one Ti vacancy, at the boundary: its route along [-101] passes a form with an atom on another element's site, and such routes weren't sought systematically.", "For S in place of Ti, with one Ti vacancy, in the perfect crystal: its lowest form has an atom on another element's site, and might come apart. Such forms weren't sought systematically, so other cells may have one that was missed. In r²SCAN, at the relaxations' settings, it lies 0.23 eV under the lowest relaxed form with none, from which its barriers would be that much lower. The relaxed hops of its routes don't pass that form, so its barriers assume equilibrium between the forms, and leaving it may take more.", "For S in place of Ti, with one Ti vacancy, in the perfect crystal: its route in any direction passes a form with an atom on another element's site, and such routes weren't sought systematically."]}, "run_times": ["search for forms and paths on the learned potential PET-MAD (167 atoms): 8,369 s on 16 vCPUs (AMD EPYC).", "r²SCAN relaxations of forms, paths and saddles in the DFT code, 22 runs (167 atoms): 13 to 311 s each on one H100.", "force constants on the learned potential PET-MAD, from which DFT's optimiser starts, 19 runs (167 atoms): 44 to 435 s each on 8 vCPUs (AMD EPYC, Intel Xeon).", "search for forms and paths on the learned potential PET-MAD, 22 runs (95 to 167 atoms): 3 to 3,176 s each on 8 vCPUs (AMD EPYC, Intel Xeon).", "r²SCAN single point, with a search for lower electronic states, in the DFT code, 17 runs (167 to 384 atoms): 30 to 75 s each on one H100.", "PBEsol stresses of the perfect crystal, for its lattice, in the DFT code (6 atoms): 76 s on 16 vCPUs (AMD EPYC).", "PBEsol single point, with a search for lower electronic states, in the DFT code, 5 runs (167 atoms): 21 to 24 s each on one H100.", "RPBE stresses of the perfect crystal, for its lattice, in the DFT code (6 atoms): 59 s on 16 vCPUs (AMD EPYC).", "RPBE single point, with a search for lower electronic states, in the DFT code, 5 runs (167 atoms): 21 to 30 s each on one H100.", "r²SCAN single point, with a search for lower electronic states, in the DFT code (168 atoms): 27 s on one H200.", "PBEsol single point, with a search for lower electronic states, in the DFT code (168 atoms): 18 s on one H200.", "RPBE single point, with a search for lower electronic states, in the DFT code (168 atoms): 17 s on one H200.", "r²SCAN relaxations of forms, paths and saddles in the DFT code, 12 runs (95 atoms): 118 to 2,789 s each on 8 vCPUs (AMD EPYC, Intel Xeon).", "r²SCAN single point, with a search for lower electronic states, in the DFT code, 8 runs (95 to 96 atoms): 245 to 631 s each on 8 vCPUs (AMD EPYC, Intel Xeon).", "PBEsol single point, with a search for lower electronic states, in the DFT code, 3 runs (95 to 96 atoms): 115 to 948 s each on 8 vCPUs (AMD EPYC, Intel Xeon).", "RPBE single point, with a search for lower electronic states, in the DFT code, 3 runs (95 to 96 atoms): 99 to 158 s each on 8 vCPUs (AMD EPYC).", "r²SCAN relaxation (95 atoms): 144 s on 8 vCPUs (Intel Xeon).", "r²SCAN relaxation (383 atoms): 284 s on 16 vCPUs (AMD EPYC)."]}